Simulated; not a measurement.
{"formula": "PuH2Br", "space_group": "R-3m", "property": "refractive index and optical absorption", "method": {"name": "r²SCAN+rVV10 by independent particles, moved to HSE06's gap, without excitons, local fields, phonons or spin–orbit coupling", "program": "dft", "known_error": "In our test on PbTe, whose gap spin–orbit coupling nearly closes, this method falsely made it a solar cell of 28% efficiency."}, "notes": ["Spin–orbit coupling, which is left out, splits a partly filled f shell, and may change the gap and this spectrum markedly.", "The onsets share the error of HSE06's gap. We have no test on such magnets, and in our tests on four magnetic dioxides of actinides HSE06 missed the measured gap by 0.3 eV on average.", "The remaining notes are on the crystal's structure and ground state.", "A partly filled 5f shell has several states in r²SCAN, and a calculation can end in one that is up to 0.1 eV per atom above the lowest, with another gap and another ranking of the magnetic orders.", "r²SCAN puts the filled 5f levels of plutonium too high and the empty ones too low, so the real gap may be much wider than r²SCAN's.", "The ground state's two gaps alone don't show whether spin–orbit coupling has inverted the bands.", "With spin–orbit coupling a gap in r²SCAN+rVV10 is usually too narrow, unless the bands are inverted, so it needn't be nearer the real one than the gap without.", "r²SCAN+rVV10 can choose the wrong magnetic order, or give one to a crystal that really has none."], "caution": "Some of these results are doubtful; see the notes after them.", "structure": {"cell": {"a": 3.842, "c": 31.096}, "sites": [["Pu", "6c", 0, 0, 0.1141], ["H", "6c", 0, 0, 0.1877], ["H", "6c", 0, 0, 0.4544], ["Br", "6c", 0, 0, 0.283]], "relaxed_in": "r²SCAN+rVV10", "starting_structure": "a calculated one, made by putting other elements into a structure from the Materials Project or the Crystallography Open Database and relaxing it with the learned potential PET-OMat"}, "values": {"refractive_index_at_long_wavelengths": 2.15, "electronic_permittivity": 4.61, "refractive_index_at_589_nm": 2.22, "refractive_index_at_589_nm_by_polarisation": {"across c": 2.24, "along c": 2.16}, "birefringence_at_long_wavelengths": 0.082, "birefringence_at_589_nm": 0.11, "abbe_number": 20, "onset_of_direct_absorption_at_1_per_μm_eV": 3.22, "onset_above_band_gap_eV": 0.07, "onset_of_direct_absorption_at_10_per_μm_eV": 3.28, "direct_absorption_at_589_nm_per_μm": 0, "efficiency_of_an_ideal_solar_cell_0.5_μm_thick_by_direct_absorption_percent": 2.5}, "ground_state": {"method": "r²SCAN+rVV10", "program": "dft", "energy_above_hull_meV_per_atom": 0, "magnetic_order": "antiferromagnetic"}, "notes_on_the_results": {"notes": ["Spin–orbit coupling takes much of r²SCAN+rVV10's gap, so this spectrum, which lacks it, may be far from the real one.", "Every transition is moved up by 2.31 eV, which makes the least direct gap 3.22 eV, as in HSE06. The band gap in HSE06 is 3.15 eV, and without phonons nothing is absorbed between the two.", "The transition across r²SCAN+rVV10's least direct gap is forbidden or nearly so: its Kane energy 2|p|²/m is under 0.01 eV. No transition at that point up to 3.0 eV higher has a mean Kane energy of 1 eV. But absorption is strong just above that gap, so the transition across the least direct gap doesn't describe the edge.", "The polarisations' onsets lie close together: their spread, from where one reaches 1 per μm to where all do, is 0.04 eV.", "Up to 10 eV, the mean ε₂, smoothed by 0.1 eV, has peaks of 1.4 at 3.4 eV, 0.57 at 3.9 eV, 3.0 at 6.1 eV and 5.6 at 7.6 eV.", "Sunlight (AM1.5G) offers 1.2 mA/cm² above the band gap of 3.15 eV, of which a film 500 nm thick on a mirror, with no reflection at its front, absorbs 1.0 by direct transitions. With only the radiative loss of a perfect absorber with that gap, a film's efficiency would be 2.5%. That is as uncertain as the absorption near the edge.", "The shift exceeds the gap that it corrects, so the strength of the absorption near the edge is uncertain. Where that absorption is strong, the index is uncertain too, even at long wavelengths. In a magnet one shift for all transitions is crude, and those within an ion's own shell, which colour many such crystals, are missing. Its magnetic order, with its orbitals, has less symmetry than the given structure, and so adds to any difference between polarisations. Domains, or warmth, would average that part out. Local fields would lower the index and the absorption most for light polarised perpendicular to its layers. In our tests on four layered semiconductors, that index less the one within the layers was 0.2 to 0.6 too high, so a large birefringence may be half the real one, and a small one many times too small or of the wrong sign. With Pu, spin–orbit coupling could lower the edge by anything from almost nothing to about 1.2 eV, and no value from this spectrum is corrected for that. If p, d or f levels of Pu form a band edge, spin–orbit coupling mixes them, which can brighten a weak or forbidden transition, though not one that parity forbids. r²SCAN+rVV10 misplaces the f levels of Pu, so the transitions from or to them are unreliable.", "The order of its spins splits polarisations that the given structure makes alike, so the spread of the onsets is unsure, and the birefringence may owe something to that order.", "The remaining notes are on the crystal's structure and ground state.", "The ground state's moments on plutonium are the spins alone, without the orbital moments that spin–orbit coupling brings. The real moments on plutonium, and their order, may be quite different, or they may vanish.", "In its magnetic order, a distortion shifts atoms by up to 0.01 Å, which is averaged out in the structure that is given."]}, "run_times": {"this_property": ["HSE06 single point with band energies, 2 runs (16 atoms, 30 k-points, bands at 7 k-points, spin-polarised): 5.2 min each on 16 vCPUs (Intel Xeon).", "PBEsol+U single point, 2 runs (16 atoms, 12 k-points, spin-polarised): 20 to 31 s each on 4 vCPUs (Intel Xeon).", "PBEsol+U search for the lowest filling of the orbitals (16 atoms, 12 k-points, spin-polarised, light settings): 2.3 min on 4 vCPUs (Intel Xeon).", "r²SCAN+rVV10 single point with independent-particle optics, 2 runs (16 atoms, 150 k-points, spin-polarised): 45 s (1 k-point for the optics, 70 empty bands) and 9.0 min (103 empty bands, k·p interpolation between the k-points) on 16 vCPUs (Intel Xeon).", "Together these used 5.6 vCPU-hours."]}}